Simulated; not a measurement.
{"formula": "Rb4AgF5", "space_group": "I4", "property": "electric field gradients and quadrupole couplings", "method": {"name": "r²SCAN", "program": "dft", "known_error": "In our tests on 74 crystals, 83 quadrupole couplings of various elements lay typically 10% from the measured ones, and within 25% four times in five, though small ones can be far off."}, "notes": ["The gradients are for atoms at rest. Vzz is the tensor's principal value of largest size. A coupling is the size of eQVzz/h, for the isotope's tabulated quadrupole moment Q (Stone, IAEA, INDC(NDS)-0833, 2021). A site's number counts its element's sites in the structure's order.", "The remaining notes are on the crystal's structure and ground state.", "r²SCAN puts Cu's and Ag's filled d levels too high, so such a compound's gap is typically 1 to 2 eV too narrow, and can close."], "caution": "Some of these results are doubtful; see the notes after them.", "structure": {"cell": {"a": 8.616, "c": 5.577}, "sites": [["Rb", "8c", 0.0975, 0.2957, 0], ["Ag", "2a", 0, 0, 0.4803], ["F", "2a", 0, 0, 0.0378], ["F", "8c", 0.0898, 0.2757, 0.5022]], "relaxed_in": "r²SCAN", "starting_structure": "a calculated one from the Alexandria database"}, "values": {"sites": {"Rb": {"Vzz_1e21_V_per_m2": -3.41, "asymmetry": 0.91, "Vzz_axis": "at 19° to its shortest bond (to F)", "isotope": "87Rb", "quadrupole_coupling_size_MHz": 11.0, "highest_NQR_line_MHz": 6.22}, "Ag": {"Vzz_1e21_V_per_m2": 4.59, "asymmetry": 0.0}, "F1": {"Vzz_1e21_V_per_m2": 4.54, "asymmetry": 0.0}, "F2": {"Vzz_1e21_V_per_m2": 3.63, "asymmetry": 0.1}}}, "ground_state": {"method": "r²SCAN", "program": "dft", "energy_above_hull_meV_per_atom": 32, "magnetic_order": "none"}, "notes_on_the_results": {"notes": ["Where the asymmetry is near 1, Vzz's sign and axis say little."]}, "run_times": {"this_property": ["r²SCAN single point with electric field gradients (10 atoms, 180 k-points): 16 s on 4 vCPUs (Intel Xeon)."]}}